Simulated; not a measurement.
{"formula": "HfV2", "space_group": "P6_3/mmc", "property": "Bader charges", "method": {"name": "r²SCAN, with Bader's analysis of the density", "program": "our DFT code", "known_error": "In our tests on over 100 crystals, our DFT code's and VASP's mean charges of an element differed by 0.01 e in the median, and by about 0.3 e at most, in perchlorates, where our DFT code's match a calculation with all the electrons."}, "notes": ["Sites are numbered by element in the order of the structure's list, and are given only where an element's atoms differ by 0.05 e or more.", "A Bader charge is not an oxidation state: in a salt it's usually smaller, and in an alloy it also counts how the atoms share the space.", "Our own script averages the atoms' charges, and gives any maximum of the density on a bond between two like atoms of a non-metal or metalloid to those atoms.", "Electrons between the atoms, as in an electride, count as an atom's unless the density has a maximum there.", "The values leave out spin–orbit coupling.", "The remaining notes are on the crystal's structure and ground state.", "r²SCAN can give a metal moments that are too large, or that the real one lacks, and can choose the wrong order.", "r²SCAN's large moments on V made several metals' volumes over 5% too large in our tests."], "caution": "The crystal's structure or ground state is in some doubt; see the notes after the results.", "structure": {"cell": {"a": 5.301, "c": 8.222}, "sites": [["Hf", "4f", "1/3", "2/3", 0.0626], ["V", "2a", 0, 0, 0], ["V", "6h", 0.8287, 0.6574, 0.25]], "relaxed_in": "r²SCAN", "starting_structure": "a calculated one from the Open Quantum Materials Database"}, "values": {"mean_charges_e": {"Hf": 0.96, "V": -0.48}, "charges_of_unlike_sites_e": {"V1": -0.55, "V2": -0.46}, "mean_basin_volumes_Å3": {"Hf": 16.7, "V": 16.7}}, "ground_state": {"method": "r²SCAN", "program": "our DFT code", "energy_above_hull_meV_per_atom": 21, "magnetic_order": "antiferromagnetic", "kind_of_order_is_decided_in_this_method": false}, "notes_on_the_results": {"notes": ["The remaining notes are on the crystal's structure and ground state.", "The magnetic order is undecided, since the lowest states are too close to rank with confidence.", "In its magnetic order, a distortion strains the crystal by up to 0.8% and shifts atoms by up to 0.04 Å, which is averaged out in the structure that is given."]}, "run_times": {"this_property": ["Our DFT code, r²SCAN single point with Bader charges (24 atoms, 300 k-points, spin-polarised): 2.4 min on 16 vCPUs (AMD EPYC)."]}}